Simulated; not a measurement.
{"formula": "SrPdF6", "space_group": "R-3", "property": "Seebeck coefficient against doping and temperature", "of": {"carriers": "electrons"}, "method": {"name": "Boltzmann equation at a constant relaxation time, on HSE06's bands with spin–orbit coupling, as our own script fitted them to its levels and r²SCAN's", "program": "The DFT code and BoltzTraP2 26.3.1", "known_error": "In our only tests with gaps over 1 eV in r²SCAN, on three oxides and TiCoSb, whose gaps reach 2.2 eV, it fell short of all 14 measured coefficients, typically by a third."}, "notes": ["BoltzTraP2 interpolated the bands from 60 k-points that symmetry leaves distinct, and misses further points near the edges by about 1 meV.", "Each mass is that of one parabolic band with as many electrons and the same conductivity or Seebeck coefficient.", "The values without an axis are for grains of all orientations side by side.", "While one sign of carrier conducts, the coefficient depends on how the relaxation time changes with energy, and not on its length. The second set of values has scattering in proportion to the density of states, which in doped crystals missed measurements by more, nearly always falling short, and sometimes had the wrong sign.", "Doping only moves the Fermi level in the static crystal's bands, which is crude at 10²¹ per cm³. Phonon drag and polarons are left out, and whether the crystal can be so doped or so heated isn't calculated.", "The remaining notes are on the crystal's structure and ground state.", "In our tests on compounds of Rh, Ir, Pd, Pt or Au with oxygen or a halogen, the gap in r²SCAN was typically 30 to 50% narrower than HSE06's, which may itself be too wide."], "caution": "Some of these results are doubtful; see the notes after them.", "structure": {"cell": {"a": 5.281, "c": 15.099}, "sites": [["Sr", "3a", 0, 0, 0], ["Pd", "3b", 0, 0, 0.5], ["F", "18f", 0.0352, 0.3088, 0.4254]], "relaxed_in": "r²SCAN", "starting_structure": "a calculated one, made by putting other elements into a structure from the Materials Project or the Crystallography Open Database and relaxing it with the learned potential PET-OMat"}, "values": {"net_doping_per_cm3": [1e+18, 1e+19, 1e+20, 1e+21], "seebeck_coefficient_microvolt_per_K": {"300 K": [-769, -571, -374, -184], "600 K": [-836, -638, -440, -242], "900 K": [-861, -663, -464, -265]}, "seebeck_coefficient_with_scattering_by_density_of_states_microvolt_per_K": {"300 K": [-701, -503, -306, -120], "600 K": [-789, -590, -392, -196], "900 K": [-828, -629, -431, -232]}, "seebeck_coefficient_by_axis_microvolt_per_K": {"a": {"300 K": [-767, -569, -372, -181], "600 K": [-834, -636, -437, -239], "900 K": [-860, -661, -463, -263]}, "c": {"300 K": [-774, -576, -379, -190], "600 K": [-842, -643, -445, -247], "900 K": [-865, -667, -468, -268]}}, "conductivity_over_relaxation_time_1e18_per_ohm_m_s": {"300 K": [0.0055, 0.055, 0.55, 4.9], "600 K": [0.003, 0.03, 0.3, 2.8], "900 K": [0.002, 0.02, 0.2, 1.9]}, "conductivity_over_relaxation_time_by_axis_1e18_per_ohm_m_s": {"a": {"300 K": [0.0059, 0.059, 0.58, 5.2], "600 K": [0.0032, 0.032, 0.31, 2.9], "900 K": [0.002, 0.02, 0.2, 1.9]}, "c": {"300 K": [0.0048, 0.048, 0.47, 4.3], "600 K": [0.0027, 0.027, 0.27, 2.5], "900 K": [0.0018, 0.018, 0.18, 1.7]}}, "fermi_level_above_the_conduction_band_bottom_eV": {"300 K": [-0.17, -0.11, -0.05, 0.01], "600 K": [-0.41, -0.29, -0.17, -0.05], "900 K": [-0.67, -0.49, -0.31, -0.13]}, "conductivity_mass_in_electron_masses": {"300 K": [5.1, 5.1, 5.2, 5.8], "600 K": [9.3, 9.4, 9.4, 10], "900 K": [14, 14, 14, 15]}, "seebeck_mass_in_electron_masses": {"300 K": [8.5, 8.5, 8.5, 8.3], "600 K": [7.1, 7.1, 7.1, 6.8], "900 K": [5.8, 5.8, 5.7, 5.5]}, "highest_power_factor_over_relaxation_time_1e10_W_per_m_K2_s": {"300 K": 16, "600 K": 16, "900 K": 13}, "doping_at_that_power_factor_per_cm3": {"300 K": 1e+21, "600 K": 1e+21, "900 K": 1e+21}, "seebeck_coefficient_at_that_power_factor_microvolt_per_K": {"300 K": -184, "600 K": -242, "900 K": -265}, "gap_of_these_bands_eV": 4.5}, "ground_state": {"method": "r²SCAN", "program": "dft", "energy_above_hull_meV_per_atom": 37, "magnetic_order": "none"}, "notes_on_the_results": {"notes": ["The electrons are so heavy that they may hop rather than move in bands, which the calculation assumes.", "The bands are r²SCAN's, corrected by a fit to HSE06's own levels at 51 k-points. Near the edges the fit misses a point that is left out of it by about 2 meV, on average.", "The bands have a gap of 4.50 eV, against a gap of 2.71 eV in r²SCAN with spin–orbit coupling.", "Within 0.3 eV of their bottom, the conduction bands have minima at the zone-boundary point k = (0, 0.5, 1) (3 valleys), at Γ (one valley, 0.11 eV higher) and at a point near k = (0.63, −0.43, 0.77) (6 valleys, 0.15 eV higher). Here k is in the reciprocal axes of the conventional cell. Valleys with a barrier of under 15 meV between them count as one.", "The highest power factor is sought among the dopings of 10¹⁷ to 10²¹ per cm³ that give the coefficient the carriers' own sign, and leave the Fermi level within 0.5 eV of the gap. At 300, 600 and 900 K it is still rising at one of those limits.", "The remaining notes are on the crystal's structure and ground state.", "The crystal lies 37 meV per atom above another structure of this formula, one built by analogy with a form of BaIrF₆, in space group R-3 too but with its atoms arranged differently."]}, "run_times": {"this_property": ["r²SCAN+SOC single point with band energies, 2 runs (8 atoms, 98 k-points): 7 s (bands at 60 k-points) and 10 s (bands at 40 k-points) on 16 vCPUs.", "r²SCAN+SOC single point with band energies (8 atoms, 98 k-points, bands at 10 k-points): 21 s on 4 vCPUs (Intel Xeon).", "Gaussian-process model of a hybrid's correction to the bands, 3 runs: 1 to 2 s each on 4 vCPUs (AMD EPYC), summing to 4 s.", "HSE06+SOC single point with band energies, 2 runs (8 atoms, 50 k-points, light settings): 63 s (bands at 18 k-points) and 2.2 min (bands at 23 k-points) on 16 vCPUs (Intel Xeon).", "BoltzTraP2, band interpolation and Boltzmann transport (8 atoms, 5 bands, 60 irreducible k-points): 6 s on 4 vCPUs (AMD EPYC).", "BoltzTraP2, band interpolation and search for valleys (8 atoms, 5 bands, 60 irreducible k-points): 3 s on 4 vCPUs (AMD EPYC).", "Together these used 59 vCPU-minutes."]}}